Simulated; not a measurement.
{"formula": "Ge2Nb2O7", "space_group": "P2_1", "property": "band gap under pressure", "method": {"name": "r²SCAN, from cells of slightly less and more volume with the shape and atoms relaxed, at 0 K", "program": "dft", "known_error": "In our tests of r²SCAN on nine mostly stiff crystals without moments, the gap's dE/d ln V was on average 1.0 eV from the measured one and its dE/dP 7 meV per GPa, though a soft crystal's error per GPa can be many times that."}, "notes": ["The remaining notes are on the crystal's structure and ground state.", "The gap in r²SCAN is typically 20 to 30% too narrow, by our tests."], "caution": "Some of these results are doubtful; see the notes after them.", "structure": {"cell": {"a": 7.908, "b": 5.698, "c": 13.452, "beta": 95.82}, "sites": [["Ge", "2a", 0.0774, 0, 0.0715], ["Ge", "2a", 0.1923, 0.6102, 0.3586], ["Ge", "2a", 0.3247, 0.1286, 0.5958], ["Ge", "2a", 0.3538, 0.5101, 0.9293], ["Nb", "2a", 0.0302, 0.5525, 0.6111], ["Nb", "2a", 0.088, 0.0291, 0.8146], ["Nb", "2a", 0.4249, 0.5402, 0.1739], ["Nb", "2a", 0.4659, 0.0509, 0.3753], ["O", "2a", 0.0007, 0.2704, 0.487], ["O", "2a", 0.0365, 0.7366, 0.7253], ["O", "2a", 0.0373, 0.2161, 0.6887], ["O", "2a", 0.0429, 0.8585, 0.9389], ["O", "2a", 0.117, 0.3212, 0.8929], ["O", "2a", 0.1957, 0.5865, 0.21], ["O", "2a", 0.2236, 0.9557, 0.3818], ["O", "2a", 0.276, 0.4787, 0.6078], ["O", "2a", 0.3141, 0.9937, 0.8087], ["O", "2a", 0.3675, 0.3721, 0.0581], ["O", "2a", 0.4493, 0.2485, 0.2711], ["O", "2a", 0.4638, 0.2357, 0.4909], ["O", "2a", 0.4762, 0.8125, 0.1086], ["O", "2a", 0.4804, 0.725, 0.3167]], "relaxed_in": "r²SCAN", "starting_structure": "a calculated one from the Alexandria database"}, "values": {"gap_slope_with_pressure_meV_per_GPa": -65.7, "gap_slope_with_log_volume_eV": 4.61, "least_direct_gap_slope_with_log_volume_eV": 4.54, "hydrostatic_bulk_modulus_GPa": 70.1}, "ground_state": {"method": "r²SCAN", "program": "dft", "energy_above_hull_meV_per_atom": 125, "band_gap_eV": 2.05, "magnetic_order": "none"}, "notes_on_the_results": {"notes": ["With 2% less and more volume (steps of 0.02 in ln V), and the shape and atoms relaxed, the pressure changes by +1.51 and −1.29 GPa, which is a bulk modulus of 70.1 GPa. Each 1% of volume changes a by 0.15%, b by 0.54% and c by 0.29%, and the angles too.", "The r²SCAN gap changes by −92 meV when squeezed and by +92 meV when stretched, so dE/d ln V is 4.61 eV and dE/dP is −65.7 meV per GPa.", "The least direct gap changes by −90 meV when squeezed and by +91 meV when stretched, so its dE/d ln V is 4.54 eV and its dE/dP is −64.7 meV per GPa.", "Its elastic constants didn't settle whether the structure is mechanically stable, and these results are for it with its symmetry kept."]}, "run_times": {"this_property": ["r²SCAN relaxation in a fixed cell, 9 runs (44 atoms, 80 k-points): from 50 s (1 step) to 6.6 min (7 steps) on 16 vCPUs, summing to 28 min.", "r²SCAN single point with band energies, 3 runs (44 atoms, 18 k-points, bands at 32 k-points): 39 to 58 s each on 16 vCPUs (Intel Xeon), summing to 2.5 min.", "Together these used 8.2 vCPU-hours."]}}